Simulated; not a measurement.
{"title": "On α-AlF₃(11-20), TiCl₄ hands one Cl to one Al atom, and leaves with one of the surface's halogen atoms", "sort": "barrier of a ligand exchange", "process": "A model of a step in thermal atomic layer etching. Materials and reagents are varied systematically, so this pair needn't be a known or workable etch.", "equation": "F* + TiCl₄ → Cl* + TiFCl₃", "notation": "A star marks what is bound to the surface. Each gas is the one written molecule, though some would condense or form dimers, as those of Al and Ga do strongly.", "surface": "α-AlF₃(11-20). The reacting atom is one of the top Al atoms, chosen for its low coordination. It starts with 5 F as neighbours, of which 1 F is terminal. Only paths that hand the ligand to that atom were searched.", "series": [{"series": "On fluorides and fluorinated surfaces, TiCl₄ hands one Cl to a metal atom, and leaves with one of the surface's halogen atoms", "what_changes": "the surface", "here": "α-AlF₃(11-20)"}, {"series": "On surfaces of AlF₃, TiCl₄ hands one Cl to a metal atom, and leaves with one of the surface's halogen atoms", "what_changes": "the face or the site", "here": "α-AlF₃(11-20)"}, {"series": "On α-AlF₃(11-20), a reagent hands one Cl to one Al atom, and leaves with one of the surface's halogen atoms", "what_changes": "the reagent", "here": "TiCl₄"}, {"series": "On α-AlF₃(11-20), MCl₄ hands one Cl to one Al atom, and leaves with one of the surface's halogen atoms", "what_changes": "the central atom M", "here": "Ti"}], "method": {"slab": "The slab was cut from the crystal, at r²SCAN+rVV10's lattice, as a stoichiometric and nonpolar one whose ending the learned potential PET-MAD chose. Both its sides were relaxed in r²SCAN+rVV10 before its lowest atoms were held. For this record DFT relaxed all but the 20 held atoms of the slab's 128 (Al₃₂F₉₆), in a periodic cell of 11.85 by 12.49 Å at 69° (1.39 nm²) that is 25 Å high.", "dft": "Plane-wave PAW DFT, with a cutoff of 570 eV (around which the plane waves fade out), the Γ point alone, Gaussian smearing of 0.02 eV and a dipole correction. Each gas is one molecule in a box, at the same cutoff. Structures were converged on r²SCAN+rVV10's own forces, to 0.03 eV/Å unless a doubt says otherwise, by our optimiser, in which a learned potential only chooses the next point. Each energy is then a single point with a search for lower electronic states, magnetic ones included. The values in HSE06-D3(BJ), rev-vdW-DF2, RPBE and ωB97M-V are such single points on r²SCAN+rVV10's structures, and not those methods' own minima or saddles. RPBE has no dispersion term, so can put a state that dispersion binds, as it does a large adsorbed molecule, far too high.", "search": "Paths were searched with the potential PET-MAD (PET-MAD-S 1.6, learned from r²SCAN without spin), with D3(BJ) added. From 60 choices of reacting atoms it relaxed 224 poses with the bonds half made, tried to climb from 41 of them to saddles, and drove the bonds from 20 other starts, and found 31 paths, repeats included. The choices were of these sorts: Ti goes to a terminal F of the same Al atom; Ti goes to a terminal F that isn't bonded to that Al atom; Ti goes to a bridging F of the same Al atom; Ti goes to a bridging F that isn't bonded to that Al atom. 7 of the lowest paths were then tried in the DFT run that gave the path that was first chosen. Each saddle has a negative curvature in DFT, and was followed down on both sides. A lower path, or another reaction altogether, may exist. Any barrier between the gas and the path's start wasn't searched for in DFT. Where a path's products lie above its saddle, it was ranked mostly by their energy in the potential. The potential also searched for deeper bound states, from about 30 starts in which the ligand had already passed. In r²SCAN+rVV10, none had a rise to the products over 0.1 eV above the path's largest.", "zero_point_terms": "They are harmonic, from the vibrations of 11 atoms at and around the reacting bonds, with all the others held.", "warnings": "The optimiser's points go through the program's interface for dynamics, which can warn of a trajectory's energy whenever the search jumps to an unrelated structure. A real change of electronic state at a given structure shows against its single point, and is then listed as a doubt."}, "known_errors": ["This sort missed our check against the temperatures at which chlorosilanes begin to exchange Cl for F on fluoride powders, which tests only an order. Over 14 cases, the path's highest point over the free reagent in r²SCAN+rVV10 put 16 of 22 like pairs (73%) in the measured order, where the mark was 75% and chance gives 50%. No other reagent or sort of surface was tested. Si(CH₃)₄, which doesn't react, lay above SiCl₄ on 5 of the 5 fluorides that have both values, where the mark was 5 of 6. No single step's measured barrier was found.", "A search with twice the effort and another seed led DFT to a highest saddle or a product over 0.1 eV lower in 8 of 28 repeated cases (by up to 1.19 eV), and to another sort of outcome in 3. On bare oxides alone, it found a lower one in 4 of 7. A finer k-mesh changed 14 cases' energies by 0.003 eV on average (0.4% of their mean size), and by at most 0.01.", "Molecules and crystals passed our check of the changes between like cases, against measured or tabulated enthalpies, which include the vibrations that these energies lack. r²SCAN+rVV10's mean errors, with their shares of the enthalpies' mean size, were 0.17 eV (5%) for 19 sublimations of halides, 0.10 eV (9%) for 13 gaseous dimers and adducts, 0.31 eV (33%) for 9 gas reactions that each exchange two to four F for Cl (half of it from InF₃ alone) and 0.33 eV (35%) for 4 reactions that form gaseous acetylacetonates. In the first two groups its values mostly lie above the enthalpies. On r²SCAN+rVV10's structures the four shares were 4, 8, 50 and 52% in HSE06-D3(BJ); 11, 10, 39 and 46% in rev-vdW-DF2; 43, 42, 41 and 53% in RPBE; 4, 5, 35 and 24% in ωB97M-V.", "Energies are electronic ones, extrapolated to no smearing, with no zero-point, thermal or entropy terms and no spin–orbit coupling. They hold for this slab and coverage, and the slab's size wasn't varied for this case."], "doubts": ["Some of these results are doubtful; see the notes after them."], "reacting_bonds": {"site_and_mechanism": "Ti goes to a terminal F of the same Al atom", "bonds_to_form": ["Cl130–Al32", "Ti129–F117"], "bonds_to_break": ["Ti129–Cl130"], "bonds_free_to_break_or_stay": ["F117–Al32"]}, "outcome": "One saddle was found on the path. The step's largest rise is from the path's end to the products apart. ", "values": [{"quantity": "barrier", "definition": "The energy of the saddle less that of the path's start.", "eV": {"r²SCAN+rVV10": 0.15, "HSE06-D3(BJ)": 0.13, "rev-vdW-DF2": 0.15, "RPBE": 0.12, "ωB97M-V": 0.12}, "agreement": "The slab's 4 methods with dispersion span 0.03 eV, or 20% of r²SCAN+rVV10's value.", "zero_point_term_to_add_eV": {"r²SCAN+rVV10": -0.01}}, {"quantity": "saddle's energy from the gas", "definition": "The energy of the saddle less that of the reactants apart. It's negative where the saddle lies below the gas's level.", "eV": {"r²SCAN+rVV10": -1.43, "HSE06-D3(BJ)": -1.36, "rev-vdW-DF2": -1.09, "RPBE": -0.12, "ωB97M-V": -1.42}, "agreement": "The slab's 4 methods with dispersion agree on the sign, and span 0.34 eV, or 24% of r²SCAN+rVV10's value. RPBE, without dispersion, has the same sign as r²SCAN+rVV10.", "zero_point_term_to_add_eV": {"r²SCAN+rVV10": 0.03}}, {"quantity": "reverse barrier", "definition": "The energy of the saddle less that of the path's end.", "eV": {"r²SCAN+rVV10": 0.41, "HSE06-D3(BJ)": 0.27, "rev-vdW-DF2": 0.26, "RPBE": -0.14, "ωB97M-V": 0.4}, "agreement": "The slab's 4 methods with dispersion span 0.15 eV, or 37% of r²SCAN+rVV10's value. RPBE, without dispersion, has the opposite sign to r²SCAN+rVV10.", "zero_point_term_to_add_eV": {"r²SCAN+rVV10": -0.01}}, {"quantity": "largest rise", "definition": "Each method's own largest rise from one state to a later one, between the reactants and the products, among the states that it calculated. In r²SCAN+rVV10 it's from the path's end to the products apart.", "eV": {"r²SCAN+rVV10": 1.9, "HSE06-D3(BJ)": 1.67, "rev-vdW-DF2": 1.42, "RPBE": 0.36, "ωB97M-V": 1.82}, "agreement": "The slab's 4 methods with dispersion span 0.48 eV, or 25% of r²SCAN+rVV10's value.", "zero_point_term_to_add_eV": {"r²SCAN+rVV10": -0.04}}, {"quantity": "adsorption energy", "definition": "The energy of the path's start less that of the reactants apart. It's negative where the gas binds. That state is a chemically bound adduct, with Ti129–F117 formed. Only places near the reacting sites were searched.", "eV": {"r²SCAN+rVV10": -1.59, "HSE06-D3(BJ)": -1.49, "rev-vdW-DF2": -1.24, "RPBE": -0.24, "ωB97M-V": -1.54}, "agreement": "The slab's 4 methods with dispersion agree on the sign, and span 0.35 eV, or 22% of r²SCAN+rVV10's value. RPBE, without dispersion, has the same sign as r²SCAN+rVV10.", "zero_point_term_to_add_eV": {"r²SCAN+rVV10": 0.03}}, {"quantity": "reaction energy", "definition": "The energy of the products apart less that of the reactants apart. It's negative where the step releases energy. The surface after was relaxed from this path's end, and may not be in its lowest form.", "eV": {"r²SCAN+rVV10": 0.06, "HSE06-D3(BJ)": 0.04, "rev-vdW-DF2": 0.07, "RPBE": 0.12, "ωB97M-V": 0.0}, "agreement": "The slab's 4 methods with dispersion span 0.07 eV. RPBE, without dispersion, has the same sign as r²SCAN+rVV10.", "zero_point_term_to_add_eV": {"r²SCAN+rVV10": -0.01}}, {"quantity": "reaction energy before anything leaves", "definition": "The energy of the path's end less that of the reactants apart.", "eV": {"r²SCAN+rVV10": -1.84, "HSE06-D3(BJ)": -1.63, "rev-vdW-DF2": -1.35, "RPBE": 0.02, "ωB97M-V": -1.82}, "agreement": "The slab's 4 methods with dispersion agree on the sign, and span 0.49 eV, or 27% of r²SCAN+rVV10's value.", "zero_point_term_to_add_eV": {"r²SCAN+rVV10": 0.03}}, {"quantity": "desorption energy of what leaves", "definition": "The energy of the products apart less that of the path's end. It includes the surface's relaxation afterwards, and no barrier to it was searched for.", "eV": {"r²SCAN+rVV10": 1.9, "HSE06-D3(BJ)": 1.67, "rev-vdW-DF2": 1.42, "RPBE": 0.1, "ωB97M-V": 1.82}, "agreement": "The slab's 4 methods with dispersion agree on the sign, and span 0.48 eV, or 25% of r²SCAN+rVV10's value. RPBE, without dispersion, has the same sign as r²SCAN+rVV10.", "zero_point_term_to_add_eV": {"r²SCAN+rVV10": -0.04}}], "rate_constants": {"about": "log₁₀ of rates in s⁻¹ over one saddle at one site, by harmonic transition-state theory. Each takes its method's energies, and r²SCAN+rVV10's quantum vibrations of the atoms that the zero-point terms cover, with those under 50 cm⁻¹ raised to that. The spread is that of the methods with dispersion. It isn't the whole error, since tunnelling, other paths, anharmonic motion and the other atoms' entropy are left out. None is given where a barrier is too low for the theory, or from a molecule that the method binds by under 3kT. They haven't been checked against measurements, and aren't rates of growth or etching.", "tables": [{"of": "From the path's start over the saddle. The molecule can desorb instead, so this doesn't rank gases by how readily they react. The products lie above this saddle, so the whole step can be far slower.", "rates": [{"celsius": 150, "log10_per_second": {"r²SCAN+rVV10": 10.7, "HSE06-D3(BJ)": 11.0, "rev-vdW-DF2": 10.8, "RPBE": 11.1, "ωB97M-V": 11.0}, "spread_in_decades": 0.3}, {"celsius": 250, "log10_per_second": {"r²SCAN+rVV10": 11.0, "HSE06-D3(BJ)": 11.3, "rev-vdW-DF2": 11.1, "RPBE": 11.4, "ωB97M-V": 11.3}, "spread_in_decades": 0.3}, {"celsius": 350, "log10_per_second": {"r²SCAN+rVV10": 11.3, "HSE06-D3(BJ)": 11.5, "rev-vdW-DF2": 11.3, "RPBE": 11.5, "ωB97M-V": 11.5}, "spread_in_decades": 0.2}]}, {"of": "Backwards from the path's end over the saddle. The molecule can desorb instead, so this doesn't rank gases by how readily they react.", "rates": [{"celsius": 150, "log10_per_second": {"r²SCAN+rVV10": 8.1, "HSE06-D3(BJ)": 9.8, "rev-vdW-DF2": 9.9, "RPBE": null, "ωB97M-V": 8.3}, "spread_in_decades": 1.8}, {"celsius": 250, "log10_per_second": {"r²SCAN+rVV10": 9.0, "HSE06-D3(BJ)": 10.4, "rev-vdW-DF2": 10.5, "RPBE": null, "ωB97M-V": 9.2}, "spread_in_decades": 1.5}, {"celsius": 350, "log10_per_second": {"r²SCAN+rVV10": 9.7, "HSE06-D3(BJ)": 10.8, "rev-vdW-DF2": 10.9, "RPBE": null, "ωB97M-V": 9.8}, "spread_in_decades": 1.2}]}]}, "notes": ["The potential also found a route to the products apart with no saddle, whose top it puts at +0.0 eV, so the gas may be able to leave without crossing this one.", "The bond Ti129–F117 is already made at the path's start, so the reagent is chemically bound there, and any barrier to that bond's forming is unknown."], "states": {"about": "All of these are r²SCAN+rVV10's, unless a key names another method. An atom's number is its place in the cell, and a bonded neighbour is any atom within about 1.3 times the sum of the covalent radii, which at a saddle can be a mere contact. Energies count from the surface before the step, with any arriving gas far away. An imaginary wavenumber is from DFT's curvature along a direction that the optimiser's model gave, so its size is a lower limit. A slab's gap and edges are those of the whole thin slab at its k-points, surface states and underside included, so they aren't the material's own. Where a molecule has no bound empty level, its LUMO is a state of its box. The dipole is the whole cell's, and is positive where its positive end is on top.", "in_order": [{"state": "the surface before the step", "is": "a minimum", "lengths_Å": {"F117–Al32": 1.64}, "bonded_neighbours_Å": {"Al32": "F117 1.64, F90 1.76, F87 1.79, F86 1.81, F102 1.83", "F117": "Al32 1.64"}, "bader_charges_e": {"Al32": 2.65, "F117": -0.86}, "gap_eV": {"r²SCAN+rVV10": 7.12, "HSE06-D3(BJ)": 8.54}, "band_edges_from_the_vacuum_eV": {"r²SCAN+rVV10": {"highest_filled": -10.54, "lowest_empty": -3.43}, "HSE06-D3(BJ)": {"highest_filled": -11.74, "lowest_empty": -3.2}}, "dipole_e_Å": 0.0}, {"state": "the arriving gas", "is": "a molecule of TiCl₄", "lengths_Å": {"Ti129–Cl130": 2.17}, "bonded_neighbours_Å": {"Ti129": "Cl130 2.17, Cl133 2.17, Cl132 2.17, Cl131 2.17", "Cl130": "Ti129 2.17"}, "bader_charges_e": {"Ti129": 2.03, "Cl130": -0.51}, "homo_lumo_gap_eV": {"r²SCAN+rVV10": 4.07, "HSE06-D3(BJ)": 5.11}}, {"state": "the path's start", "is": "a minimum", "energy_eV": -1.59, "lengths_Å": {"Cl130–Al32": 2.25, "Ti129–F117": 2.05, "Ti129–Cl130": 2.66, "F117–Al32": 1.76}, "bonded_neighbours_Å": {"Al32": "F117 1.76, F86 1.81, F90 1.83, F87 1.83, F102 1.87, Cl130 2.25", "F117": "Al32 1.76, Ti129 2.05", "Ti129": "F117 2.05, F120 2.20, Cl133 2.17, Cl131 2.18, Cl132 2.18, Cl130 2.66", "Cl130": "Al32 2.25, Ti129 2.66"}, "bader_charges_e": {"Al32": 2.63, "F117": -0.83, "Ti129": 2.14, "Cl130": -0.76, "sum over the atoms from the gas": -0.01}, "gap_eV": {"r²SCAN+rVV10": 3.4, "HSE06-D3(BJ)": 4.44}, "dipole_e_Å": 0.11, "other_bonds_since_the_reactants": "F120–Ti129 formed"}, {"state": "the saddle", "is": "a saddle", "energy_eV": -1.43, "lengths_Å": {"Cl130–Al32": 2.19, "Ti129–F117": 1.96, "Ti129–Cl130": 3.46, "F117–Al32": 1.81}, "angles_deg": {"Ti129–Cl130–Al32": 73, "F117–Al32–Cl130": 92, "Cl130–Ti129–F117": 56, "Al32–F117–Ti129": 138}, "imaginary_wavenumber_per_cm": 28, "bonded_neighbours_Å": {"Al32": "F117 1.81, F86 1.81, F90 1.83, F87 1.85, F102 1.87, Cl130 2.19", "F117": "Al32 1.81, Ti129 1.96", "Ti129": "F117 1.96, F120 2.15, Cl131 2.17, Cl133 2.17, Cl132 2.17", "Cl130": "Al32 2.19"}, "bader_charges_e": {"Al32": 2.63, "F117": -0.81, "Ti129": 2.15, "Cl130": -0.81}, "gap_eV": {"r²SCAN+rVV10": 3.36, "HSE06-D3(BJ)": 4.44}, "dipole_e_Å": 0.32, "other_bonds_since_the_reactants": "F120–Ti129 formed"}, {"state": "the path's end", "is": "a minimum", "energy_eV": -1.84, "lengths_Å": {"Cl130–Al32": 2.19, "Ti129–F117": 1.92, "Ti129–Cl130": 4.35, "F117–Al32": 1.84}, "bonded_neighbours_Å": {"Al32": "F86 1.80, F90 1.83, F117 1.84, F102 1.86, F87 1.88, Cl130 2.19", "F117": "Al32 1.84, Ti129 1.92", "Ti129": "F117 1.92, F115 2.12, F120 2.15, Cl132 2.17, Cl133 2.18, Cl131 2.33", "Cl130": "Al32 2.19"}, "bader_charges_e": {"Al32": 2.63, "F117": -0.78, "Ti129": 2.23, "Cl130": -0.81}, "gap_eV": {"r²SCAN+rVV10": 2.64, "HSE06-D3(BJ)": 3.74}, "dipole_e_Å": 0.6, "other_bonds_since_the_reactants": "Al31–Cl131, F115–Ti129 and F120–Ti129 formed"}, {"state": "the surface after the step", "is": "a minimum", "lengths_Å": {"Cl130–Al32": 2.1}, "bonded_neighbours_Å": {"Al32": "F90 1.76, F87 1.80, F86 1.81, F102 1.83, Cl130 2.10", "Cl130": "Al32 2.10"}, "bader_charges_e": {"Al32": 2.61, "Cl130": -0.8}, "gap_eV": {"r²SCAN+rVV10": 5.79, "HSE06-D3(BJ)": 6.72}, "band_edges_from_the_vacuum_eV": {"r²SCAN+rVV10": {"highest_filled": -9.14, "lowest_empty": -3.35}, "HSE06-D3(BJ)": {"highest_filled": -9.83, "lowest_empty": -3.12}}, "dipole_e_Å": 0.06}, {"state": "the leaving gas", "is": "a molecule of TiCl₃F", "lengths_Å": {"Ti129–F117": 1.74}, "bonded_neighbours_Å": {"F117": "Ti129 1.74", "Ti129": "F117 1.74, Cl131 2.18, Cl132 2.18, Cl133 2.18"}, "bader_charges_e": {"F117": -0.59, "Ti129": 2.13}, "homo_lumo_gap_eV": {"r²SCAN+rVV10": 4.17, "HSE06-D3(BJ)": 5.21}}]}, "structures": {"about": "Positions in Å of the reacting groups and the atoms that hold them, with the vacuum along +z. The minima and saddles are r²SCAN+rVV10's. The slab is periodic in its plane, so two bonded atoms may be printed a cell apart.", "the path's start": "Al31 -0.16 -0.09 14.36; Al32 2.16 5.79 14.49; F86 1.26 7.30 14.89; F87 0.74 5.25 13.48; F90 2.79 6.66 13.01; F102 3.05 4.29 13.82; F115 -0.93 2.89 15.72; F117 1.54 4.84 15.84; F120 3.57 3.18 15.99; Ti129 2.74 4.57 17.48; Cl130 3.95 6.24 15.79; Cl131 1.57 2.89 18.21; Cl132 4.65 4.36 18.52; Cl133 1.84 6.24 18.54", "the saddle": "Al31 -0.15 -0.08 14.37; Al32 2.20 5.79 14.50; F86 1.23 7.27 14.90; F87 0.76 5.25 13.48; F90 2.78 6.67 13.00; F102 3.06 4.28 13.81; F115 -0.90 2.97 15.70; F117 1.47 4.74 15.79; F120 3.29 2.97 15.90; Ti129 2.06 3.85 17.43; Cl130 3.93 6.26 15.77; Cl131 1.22 1.88 17.73; Cl132 3.87 3.96 18.63; Cl133 0.74 5.11 18.60", "the path's end": "Al31 -0.19 -0.16 14.50; Al32 2.23 5.82 14.51; F86 1.28 7.29 14.91; F87 0.76 5.23 13.49; F90 2.77 6.68 12.99; F102 3.04 4.30 13.79; F115 -0.44 3.33 15.29; F117 1.47 4.85 15.87; F120 2.62 2.58 15.44; Ti129 1.06 3.20 16.78; Cl130 4.02 6.20 15.71; Cl131 0.59 0.92 16.62; Cl132 2.64 3.19 18.26; Cl133 -0.52 3.85 18.12"}, "notes_on_the_results": {"doubts": ["In the path's start a ligand has all but passed to the reacting atom, so the adsorption energy includes most of its transfer.", "At the saddle none of the step's own bonds is clearly forming or breaking: each is either well beyond a bond's length or little changed by the unstable mode, in which Cl133 moves most. So it's either a very loose saddle or that of another motion on the way, such as a group's turning. Values that rest on it are this path's, and a better path may lie lower."]}, "run_times": ["search for a molecule's low forms with the learned potential OrbMol-v2, 2 runs (5 atoms): 14 to 16 s each on 8 vCPUs (AMD EPYC).", "search for the step's paths with the learned potential PET-MAD and D3(BJ) (133 atoms): 6,270 s on 16 vCPUs (AMD EPYC).", "r²SCAN+rVV10 relaxation, with the learned potential PET-MAD choosing the steps, 14 runs (128 to 133 atoms): 41 to 424 s each on 16 vCPUs (AMD EPYC, AMD EPYC 9755, Intel Xeon, Intel Xeon 6975P-C).", "r²SCAN+rVV10 single point, with a search for lower electronic states, 20 runs (128 to 133 atoms): 60 to 351 s each on 16 vCPUs (AMD EPYC, AMD EPYC 9755, Intel Xeon, Intel Xeon 6975P-C, Intel Xeon Platinum 8488C).", "r²SCAN+rVV10 relaxation of a molecule in the DFT code, with the learned potential PET-MAD choosing the steps, 3 runs (5 atoms): 20 to 26 s each on 8 vCPUs (AMD EPYC).", "r²SCAN+rVV10 single point of a molecule in the DFT code, with a search for lower electronic states, 5 runs (5 atoms): 30 to 84 s each on 8 vCPUs (AMD EPYC, Intel Xeon).", "r²SCAN+rVV10 search for saddles and their ends in the DFT code, with the learned potential PET-MAD choosing the steps, 2 runs (133 atoms): 517 to 4,407 s each on 16 vCPUs (AMD EPYC 9755, Intel Xeon).", "rev-vdW-DF2 single point of a molecule in the DFT code, with a search for lower electronic states, 4 runs (5 atoms): 15 to 27 s each on 8 vCPUs (AMD EPYC).", "RPBE single point of a molecule in the DFT code, with a search for lower electronic states, 4 runs (5 atoms): 8 to 14 s each on 8 vCPUs (AMD EPYC).", "HSE06-D3(BJ) single point of a molecule in the DFT code, with a search for lower electronic states, 2 runs (5 atoms): 21 to 23 s each on 8 vCPUs (AMD EPYC).", "ωB97M-V single point of a molecule in the DFT code, with a search for lower electronic states, 2 runs (5 atoms): 53 to 58 s each on 8 vCPUs (AMD EPYC).", "rev-vdW-DF2 single point, with a search for lower electronic states, 4 runs (128 to 133 atoms): 47 to 190 s each on 16 vCPUs (AMD EPYC, Intel Xeon, Intel Xeon 6975P-C).", "RPBE single point, with a search for lower electronic states, 4 runs (128 to 133 atoms): 28 to 78 s each on 16 vCPUs (AMD EPYC, Intel Xeon).", "HSE06-D3(BJ) single point, with a search for lower electronic states (128 atoms): 284 s on 16 vCPUs (Intel Xeon).", "ωB97M-V single point, with a search for lower electronic states (128 atoms): 587 s on 16 vCPUs (AMD EPYC).", "rev-vdW-DF2 single points on 4 structures in the DFT code, with a search for lower electronic states, 2 runs (133 atoms): 187 to 302 s each on 16 vCPUs (AMD EPYC, AMD EPYC 9755).", "RPBE single points on 4 structures in the DFT code, with a search for lower electronic states, 2 runs (133 atoms): 242 to 306 s each on 16 vCPUs (AMD EPYC 9755, Intel Xeon).", "HSE06-D3(BJ) single points on 4 structures in the DFT code, with a search for lower electronic states (133 atoms): 2,659 s on 16 vCPUs (Intel Xeon).", "ωB97M-V single points on 4 structures in the DFT code, with a search for lower electronic states (133 atoms): 5,088 s on 16 vCPUs (Intel Xeon).", "r²SCAN+rVV10 force constants by finite differences in the DFT code, 9 runs (128 to 133 atoms): 520 to 1,130 s each on 16 vCPUs (AMD EPYC 9755, Intel Xeon, Intel Xeon 6975P-C).", "r²SCAN+rVV10 force constants by finite differences in the DFT code, 2 runs (5 atoms): 84 to 97 s each on 8 vCPUs (AMD EPYC).", "search for bound states with the learned potential PET-MAD and D3(BJ), 2 runs (133 atoms): 441 to 535 s each on 16 vCPUs (AMD EPYC, AMD EPYC 9755).", "HSE06-D3(BJ) single point, with a search for lower electronic states (133 atoms): 18 s on one H100.", "ωB97M-V single point, with a search for lower electronic states (133 atoms): 30 s on one H100.", "HSE06-D3(BJ) single points on 4 structures in the DFT code, with a search for lower electronic states (133 atoms): 66 s on one H100.", "ωB97M-V single points on 4 structures in the DFT code, with a search for lower electronic states (133 atoms): 98 s on one H100.", "HSE06-D3(BJ) single point, with a search for lower electronic states, 2 runs (128 atoms): 11 to 12 s each on one H200.", "ωB97M-V single point, with a search for lower electronic states, 2 runs (128 atoms): 24 to 25 s each on one H200.", "search for low forms with the learned potential PET-MAD and D3(BJ) (128 atoms): 925 s on 16 vCPUs (AMD EPYC).", "r²SCAN+rVV10 relaxation of a molecule in the DFT code, with the learned potential OrbMol-v2 choosing the steps, 2 runs (5 atoms): 15 to 17 s each on 16 vCPUs (AMD EPYC).", "HSE06-D3(BJ) single point of a molecule in the DFT code, with a search for lower electronic states (5 atoms): 10 s on one H100.", "ωB97M-V single point of a molecule in the DFT code, with a search for lower electronic states, 2 runs (5 atoms): 13 to 16 s each on one H200.", "HSE06-D3(BJ) single point of a molecule in the DFT code, with a search for lower electronic states (5 atoms): 14 s on one H200."]}